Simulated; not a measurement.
{"formula": "CrFeB", "space_group": "Pnma", "property": "relaxed structure and formation energy", "method": {"name": "r²SCAN", "program": "dft", "known_error": "On magnetic metals in our tests, it missed measured formation enthalpies by 0.08 eV per atom and volumes by 2% on average. Its competing phases and elements may have used any of our builds. Put on one zero, their energies agreed within 0.13 meV per atom in nine of ten, but about one magnetic run in fifty ended in another state."}, "notes": ["A learned potential took the relaxation's first steps, and DFT finished it. No distortion of lower symmetry was looked for, except any that an order of spins or orbitals brings, so the crystal may be unstable against one.", "The hull is built from a list of measured and predicted phases of these elements, in the same method. Most of those were relaxed by a learned potential and then loosely by DFT, which in a few left the potential's cell as it was.", "In our tests the cohesive energies of 22 transition metals missed by 0.4 eV per atom on average, and a compound carries its elements' errors in proportion.", "The states at the Fermi level are averaged over about 0.1 eV.", "The formation energy is relative to antiferromagnetic bcc Cr, ferromagnetic bcc Fe and α-rhombohedral B.", "r²SCAN puts the magnetic metals Cr, Fe and Co too low in energy beside many of their compounds, so one that has been made can seem unstable, most of all where that element is among its competing phases. In our tests, the formation energies of CoSb, Co₂P, Zr₂Co, HfCo₂, FeGe, FeSi and Cr₃Si lay about 0.1 to 0.2 eV per atom above measured ones, but those of Pt's alloys with Cr or Fe (CrPt₃, FePt, FePt₃ and Fe₃Pt) lay about as far below.", "r²SCAN can give a metal moments that are too large, or that the real one lacks, and can choose the wrong order."], "structure": {"cell": {"a": 5.586, "b": 2.944, "c": 6.778}, "sites": [["Cr", "4c", 0.026, 0.25, 0.1723], ["Fe", "4c", 0.1488, 0.25, 0.5574], ["B", "4c", 0.2632, 0.25, 0.8584]], "relaxed_in": "r²SCAN", "before_relaxation": {"source": "a guess, made by putting other elements into another crystal's structure, and relaxing or resizing it with learned potentials", "space_group": "Pnma", "cell": {"a": 5.611, "b": 2.948, "c": 6.694}, "sites": [["Cr", "4c", 0.0292, 0.25, 0.1656], ["Fe", "4c", 0.1455, 0.25, 0.5594], ["B", "4c", 0.262, 0.25, 0.8602]]}}, "values": {"formation_energy_eV_per_atom": -0.158, "energy_above_hull_meV_per_atom": 125, "cohesive_energy_eV_per_atom": 4.94, "band_gap_eV": 0.0, "states_at_fermi_level_per_eV_per_atom": 0.46, "unenhanced_sommerfeld_coefficient_mJ_per_K2_per_mol_of_atoms": 1.08, "density_g_per_cm3": 7.07, "volume_Å3_per_atom": 9.29, "magnetic_order": "ferromagnetic", "kind_of_order_is_decided_in_this_method": true, "net_moment_μB_per_formula_unit": 2.84, "dimensions_of_bonding": 3, "is_polar": false, "nearest_neighbours_Å": {"Fe–B": 2.06, "Cr–B": 2.2}, "neighbours": {"Cr": "5 B (2 at 2.20, 2 at 2.27 and 1 at 2.51 Å), 6 Fe at 2.46 to 2.70 Å and 6 Cr (2 at 2.78, 2 at 2.94 and 2 at 2.99 Å)", "Fe": "4 B (2 at 2.06, 1 at 2.14 and 1 at 2.23 Å), 2 Fe at 2.35 Å and 6 Cr at 2.46 to 2.70 Å", "B": "4 Fe (2 at 2.06, 1 at 2.14 and 1 at 2.23 Å) and 5 Cr (2 at 2.20, 2 at 2.27 and 1 at 2.51 Å)"}, "lowest_mixture_of_other_formulas": [{"formula": "CrB", "space_group": "I4_1/amd", "share_of_atoms": 0.667, "formation_energy_eV_per_atom": -0.424, "structure_is_from": "the Materials Project"}, {"formula": "Fe", "share_of_atoms": 0.333}], "energy_above_that_mixture_meV_per_atom": 125}, "notes_on_the_results": {"notes": ["Another structure of this formula, one from OQMD in space group Ima2, lies 10 meV per atom below the crystal. That structure has a formation energy of −0.168 eV per atom and 9.2 Å³ per atom, and is listed with 6 atoms in its primitive cell. On its own mesh of k-points, that structure's gap is zero in r²SCAN.", "The relaxed crystal is itself among the listed phases, one built by analogy with a form of WFeB."]}, "run_times": {"relaxation_and_ground_state": ["The learned potential PET-OMat, first guess at the structure, which DFT may not use (12 atoms): 9 s on 4 vCPUs (AMD EPYC).", "r²SCAN single point, 16 runs (12 atoms): from 6 s (280 k-points, light settings) to 31 s (280 k-points, spin-polarised, light settings) on 4 vCPUs (AMD EPYC), summing to 4.1 min.", "r²SCAN single point, 12 runs (spin-polarised): from 7 s (12 atoms, 280 k-points, light settings) to 13 s (12 atoms, 840 k-points) on 16 vCPUs (AMD EPYC), summing to 1.9 min.", "r²SCAN relaxation, 6 runs (12 atoms, spin-polarised): from 8 s (360 k-points, 7 steps) to 24 s (360 k-points, 9 steps) on 16 vCPUs (AMD EPYC), summing to 92 s.", "r²SCAN single point with band energies (12 atoms, 840 k-points, bands at 328 k-points, spin-polarised): 15 s on 16 vCPUs (AMD EPYC).", "Together these used 77 vCPU-minutes."]}}